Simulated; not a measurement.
{"material": "amorphous Al₅₇Hf₂₄Nb₁₉ oxide", "family": "amorphous high-κ oxides", "design": {"base": "Al", "second": "Hf", "second_percent": 24, "third": "Nb", "third_percent": 19, "fourth": null, "fourth_percent": 0, "nitrogen": 0}, "nominal_atomic_percent": {"Al": 20.28, "Hf": 8.54, "Nb": 6.76, "O": 64.41}, "method": "The learned potential PET-MAD-S 1.6 cooled 6 melts of about 104 atoms (starting temperature 3400 to 4200 K) at 75 to 93 K/ps, with its pressure corrected to DFT's, to 45% of their starting temperature, and then to 300 K in a few ps. r²SCAN+rVV10 then relaxed each glass's atoms and volume at 0 K. Springs kept the hot anions from pairing. So fast a quench leaves more disorder than a real glass has, and the composition may really crystallise or unmix. VASP then calculated the cells in r²SCAN+rVV10 at one k-point, without spin. A cell counts as relaxed if no force is over 0.15 eV/Å. A learned potential proposes how the ions follow a strain or a field, and directions in which it slides are pinned. That can leave one cell's modulus a fifth too high. The moduli are Voigt's averages, an upper bound. Neighbours are counted within 1.32 times the cation's usual distance to its three nearest anions, and their means are over the cations. The mean bond length averages each kind of bond's median. The formation energy is from the elements' crystals and molecules, whose runs had their own cutoff and k-meshes, with no correction. The electrons' responses are plain r²SCAN's. The spectrum is of independent electrons on a finer mesh, with the empty bands raised by HSE06's shift. Tauc's line is fitted where α is 30,000 to 200,000 per cm, and no gap is given where it ends well below the cells' lowest transitions. The index is at 633 nm, from ε∞ in a finite field, with that spectrum's dispersion.", "check_against_measurements": {"summary": "Against measurements on dense films and bulk glasses of oxides and oxynitrides, this method's mean error, and its root-mean-square error in a change, were: density 1% low and 5% (45 cases); Young's modulus 18% low and 21% (29 cases); index 1% high and 3% (34 cases); dielectric constant κ 3% low and 37% (76 cases); Tauc gap 13% low and 23% (31 cases, and 1 with no value). Over amorphous materials of all sorts, they were 1% high and 2% for 50 bond lengths, and 1% high and 13% for 53 coordination numbers. No formation energy or thermal conductivity was compared.", "properties": {"density": {"bar": "met", "least_change_taken_as_resolved": "12%"}, "Young's modulus": {"bar": "missed, with an error in a change of 21% (23% among films), against a bar of 11% and 64% for predicting no change", "least_change_taken_as_resolved": "26%"}, "refractive index": {"bar": "missed, with an error in a change of 4.1% among films, against a bar of 3.5% and 19% for predicting no change", "least_change_taken_as_resolved": "7%"}, "dielectric constant κ": {"bar": "missed, with an error in a change of 37% (45% among films), against a bar of 15% and 90% for predicting no change", "least_change_taken_as_resolved": "57%"}, "Tauc gap": {"bar": "missed, with an error in a change of 23%, against a bar of 9% and 39% for predicting no change", "least_change_taken_as_resolved": "26%"}, "mean bond length": {"bar": "missed, with an error in a change of 2.7% among films, against a bar of 2% and 22% for predicting no change", "least_change_taken_as_resolved": "4%"}, "mean coordination number": {"bar": "missed, with an error in a change of 13% (15% among films), against a bar of 10% and 69% for predicting no change", "least_change_taken_as_resolved": "17%"}}}, "density_g_per_cm3": {"mean": 5.211, "standard_error": 0.112, "cells": 6}, "youngs_modulus_gpa": {"mean": 130.471, "standard_error": 9.283, "cells": 6}, "refractive_index": {"mean": 1.923, "standard_error": 0.029, "cells": 4}, "static_dielectric_constant": {"mean": 13.691, "standard_error": 1.073, "cells": 4}, "tauc_gap_ev": {"mean": 4.395, "standard_error": 0.061, "cells": 4}, "mean_coordination": {"mean": 5.276, "standard_error": 0.081, "cells": 6}, "mean_bond_length_angstrom": {"mean": 1.932, "standard_error": 0.005, "cells": 6}, "formation_energy_ev_per_atom": {"mean": -3.243, "standard_error": 0.01, "cells": 6}, "reuss_lower_bound_on_youngs_modulus_gpa": 112.649, "neighbours": {"Al": {"O": {"number": 4.595, "median_distance_angstrom": 1.801}}, "Hf": {"O": {"number": 6.415, "median_distance_angstrom": 2.111}}, "Nb": {"O": {"number": 5.881, "median_distance_angstrom": 1.994}}, "O": {"Al": {"number": 1.448, "median_distance_angstrom": 1.801}, "Hf": {"number": 0.85, "median_distance_angstrom": 2.111}, "Nb": {"number": 0.618, "median_distance_angstrom": 1.994}}}, "spectrum": {"note": "Near and below the gap it includes the defect states that so fast a quench leaves.", "photon_energy_ev": [3.4, 3.9, 4.4, 4.9, 5.4, 5.9, 6.4, 6.9, 7.4], "epsilon_2": [0.0, 0.0, 0.021, 0.243, 0.848, 1.648, 2.078, 2.397, 2.791]}, "notes_on_the_results": {"remarks": ["HSE06's highest filled and lowest empty levels at Γ, which may be a defect's, lie 4.29, 4.50, 4.14, 4.20 eV apart in the cells. It puts the six levels on each side of the gap 1.15 eV further apart, on average, than r²SCAN does.", "Tauc's line is fitted to the cells' mean r²SCAN spectrum of independent electrons, raised by that much, where α is 30,000 to 200,000 cm⁻¹. α first reaches 10,000 cm⁻¹ at 4.70 eV and 100,000 cm⁻¹ at 5.40 eV.", "The cells' own indices are 1.987, 1.927, 1.931, 1.846, and those cells' mean density is 5.223 g/cm³."]}, "run_times": ["melt and quench on the learned potential PET-MAD-S 1.6 (with VASP's single points, to correct its pressure), 6 runs (101 to 104 atoms): 6,190 to 6,528 s each on 4 vCPUs (AMD EPYC).", "r²SCAN+rVV10 relaxation in VASP, 6 runs (101 to 104 atoms): 344 to 742 s each on 16 vCPUs (AMD EPYC, Intel Xeon).", "r²SCAN response to a field in VASP, 4 runs (101 to 104 atoms): 861 to 2,379 s each on 16 vCPUs (AMD EPYC, Intel Xeon).", "r²SCAN+rVV10 force constants in VASP, 4 runs (101 to 104 atoms): 533 to 749 s each on 16 vCPUs (AMD EPYC, Intel Xeon).", "r²SCAN+rVV10 elastic constants in VASP, 6 runs (101 to 104 atoms): 608 to 1,317 s each on 16 vCPUs (AMD EPYC, Intel Xeon).", "HSE06 levels in VASP, 4 runs (101 to 104 atoms): 174 to 226 s each on 16 vCPUs (AMD EPYC, Intel Xeon).", "r²SCAN optical spectrum in VASP, 4 runs (101 to 104 atoms): 554 to 712 s each on 16 vCPUs (AMD EPYC, Intel Xeon)."]}